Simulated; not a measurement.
{"formula": "FeBO3", "space_group": "R-3c", "property": "surface energy and band edges", "of": {"face": "(1 0 -1 1)", "termination": "half a plane of Fe, with O at 0.18 Å beneath it as cut"}, "method": {"name": "r²SCAN+U (U = 2.5 eV on Fe) on a slab, with HSE06 for the band edges that are marked so", "program": "dft", "known_error": "Magnets with a gap are untested, and on ten faces of other crystals ionisation energies were on average 0.8 eV too low in r²SCAN and 0.4 eV off in HSE06, and up to 1.7 and 1.1 too low. No slab in those tests had a U."}, "notes": ["The slab was started in the crystal's magnetic order, and no other was tried at the face.", "The band edges are the crystal's own, and leave out the face's states in the gap.", "The moments are sizes, for each element's outermost atoms, however deep those lie. Each is within a sphere whose radius is about 0.4 of its atom's shortest bond, so a change in that bond at the face changes the value by that alone.", "The cut leaves half of one plane on each side, and a face that ends in a whole plane can have very different values.", "The cut breaks 12.9 Fe–O (2.03 Å) and 8.6 B–O (1.38 Å) bonds per nm², for the two new faces together.", "With a U, the d or f electrons at a face may have several states, and no other was sought.", "The slab is bare and stoichiometric. A learned potential (PET-OMat) chose its cut and starting positions, from which r²SCAN+U relaxed it, with its middle held. A reconstruction may have been missed.", "The remaining notes are on the crystal's structure and ground state.", "In our tests on oxides, the gap in r²SCAN with a U missed measured ones by 0.5 eV on average, and was about as often too wide as too narrow.", "r²SCAN+U can choose the wrong magnetic order, or give one to a crystal that really has none."], "caution": "Some of these results are doubtful; see the notes after them.", "structure": {"cell": {"a": 4.633, "c": 14.535}, "sites": [["Fe", "6b", 0, 0, 0], ["B", "6a", 0, 0, 0.25], ["O", "18e", 0.2972, 0, 0.25]], "relaxed_in": "r²SCAN+U (U = 2.5 eV on Fe)", "starting_structure": "a measured one from the Crystallography Open Database", "slab": {"atoms": 100, "thickness_A": 19.3, "surface_cell": {"a": 5.53, "b": 8.58, "gamma": 101.1}}}, "values": {"surface_energy_J_per_m2": 1.27, "ionisation_energy_eV": 8.03, "electron_affinity_eV": 5.4, "ionisation_energy_hse06_eV": 8.83, "electron_affinity_hse06_eV": 5.16, "gap_at_face_eV": 2.15, "filled_surface_states_above_valence_top_eV": 0.48, "tensile_surface_stress_averaged_over_directions_N_per_m": -0.4, "outer_atoms_move_out_from_slab_middle_A": {"Fe": -0.29}, "moment_within_spheres_of_topmost_atoms_μB": {"Fe": 3.68}, "their_moment_within_spheres_in_the_crystal_μB": {"Fe": 4.05}}, "ground_state": {"method": "r²SCAN+U", "program": "dft", "energy_above_hull_meV_per_atom": 0, "magnetic_order": "antiferromagnetic"}, "notes_on_the_results": {"notes": ["Relaxing forms new B–O bonds of 1.36 Å in place of severed ones.", "It moves O atoms by up to 2.4 Å, so the values are of a face that has rearranged, and may no longer end as it was cut."]}, "run_times": {"this_property": ["The learned potential PET-OMat, first guess at the structure, which DFT may not use (10 atoms): 10 s on 4 vCPUs (Intel Xeon).", "The learned potential PET-OMat, screening and relaxations of candidate slabs, 3 runs (at most 96 atoms): from 90 s (1 face) to 4.0 min (13 faces) on 16 vCPUs, summing to 7.0 min.", "r²SCAN+U relaxation in a fixed cell (40 atoms, 12 k-points, spin-polarised, cell with vacuum, 4 steps): 4 s on one H100 GPU.", "r²SCAN+U relaxation in a fixed cell, 5 runs (spin-polarised, cell with vacuum, 5 steps): from 19 s (30 atoms, 12 k-points) to 92 s (100 atoms, 6 k-points) on 16 vCPUs (AMD EPYC), summing to 3.6 min.", "r²SCAN+U single point (40 atoms, 15 k-points, spin-polarised, cell with vacuum): 3 s on one H100 GPU.", "r²SCAN+U single point, 2 runs (10 atoms, spin-polarised): 8 s (140 k-points) and 13 s (135 k-points) on 4 vCPUs (AMD EPYC).", "r²SCAN+U single point, 9 runs (spin-polarised): from 11 s (30 atoms, 9 k-points, cell with vacuum) to 67 s (100 atoms, 12 k-points, cell with vacuum) on 16 vCPUs (AMD EPYC), summing to 4.1 min.", "r²SCAN+U single point with band energies, 3 runs (spin-polarised, cell with vacuum): from 49 s (60 atoms, 15 k-points, bands at 29 k-points) to 2.7 min (100 atoms, 12 k-points, bands at 29 k-points) on 16 vCPUs (AMD EPYC), summing to 4.8 min.", "r²SCAN+U single point with band energies (10 atoms, 108 k-points, bands at 1 k-point, spin-polarised): 6 s on 4 vCPUs (AMD EPYC).", "HSE06 single point with band energies (10 atoms, 108 k-points, bands at 4 k-points, spin-polarised): 18 s on 16 vCPUs (AMD EPYC).", "HSE06 single point, 3 runs (spin-polarised, cell with vacuum): from 6.7 min (30 atoms, 9 k-points) to 46 min (60 atoms, 6 k-points) on 16 vCPUs (AMD EPYC), summing to 66 min.", "Together these used 23 vCPU-hours and 7 s of an H100.", "These runs were for 3 cuts of its faces together."]}}